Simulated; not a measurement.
{"formula": "Hf2Ni9Te", "space_group": "P4/mmm", "property": "magnetic ground state among collinear orders", "method": {"name": "r²SCAN", "program": "dft", "known_error": "On metals of V to Ni other than oxides and halides in our tests, it told rightly whether a magnet has a net moment or is an antiferromagnet in 82 of 96, made strong magnets' net moments 14% too large on average, and gave moments to 13 of 22 that have no magnetic order. Its competing phases and elements may have used any of our builds. Put on one zero, their energies agreed within 0.13 meV per atom in nine of ten, but about one magnetic run in fifty ended in another state."}, "notes": ["The moments are spins alone, and a site's is that within a sphere whose radius is about 0.4 of its atom's shortest bond.", "A label such as Ni1 counts that element's sites, in the structure's order.", "The values with spin–orbit coupling rest on a further run, with no atom moved and the spins started along c. All the others leave it out.", "Plain r²SCAN's moments in the antiferromagnetic metals that we tested were about right where the measured ones are large, but 1 to 2 μB too high where those are about 2 μB or less. Plain r²SCAN also gives moments, small or large, to many metals that have no magnetic order."], "caution": "Some of these results are doubtful; see the notes after them.", "values": {"magnetic_order": "antiferromagnetic", "kind_of_order_is_decided_in_this_method": true, "net_moment_μB_per_formula_unit": 0.0, "site_moments_μB": {"Ni1": [0.28, -0.28], "Ni4": [0.14, -0.14], "Te": [0.05, -0.05]}, "with_spin_orbit": {"sizes_of_spin_moments_μB": {"Ni": {"from": 0.0, "to": 0.27}}}, "without_it_on_the_same_k_points": {"sizes_of_spin_moments_μB": {"Ni": {"from": 0.0, "to": 0.28}}}, "list_of_orders": [{"order": "the ground state's order (spins opposed in all of the Ni1–Ni1 pairs at 11.15 Å)", "energy_meV_per_magnetic_atom": -4.3}, {"order": "parallel spins", "energy_meV_per_magnetic_atom": 0}, {"order": "no moments", "energy_meV_per_magnetic_atom": 10.8}]}, "structure": {"cell": {"a": 3.695, "c": 11.151}, "sites": [["Hf", "2g", 0, 0, 0.3349], ["Ni", "1c", 0.5, 0.5, 0], ["Ni", "2e", 0, 0.5, 0.5], ["Ni", "2h", 0.5, 0.5, 0.3343], ["Ni", "4i", 0, 0.5, 0.17], ["Te", "1a", 0, 0, 0]], "relaxed_in": "r²SCAN", "starting_structure": "a calculated one from the Alexandria database"}, "ground_state": {"method": "r²SCAN", "program": "dft", "energy_above_hull_meV_per_atom": 100}, "notes_on_the_results": {"notes": ["By their coarse meshes of k-points, the list's energies can be several meV off.", "Spins are parallel out to 11.08 Å, and opposed in all of the Ni1–Ni1 pairs at 11.15 Å and in none at 11.68 Å. The spins form alternating (001) layers, 11.2 Å apart. The pairs that Te bridges at over 140° are Ni–Te–Ni at 5.23 Å (180°), all parallel. DFT often gives a metal weak moments that the real one lacks, so this one's may not be real.", "This is the lowest state found from ten collinear starts. The list's distances and energies, per magnetic atom, are from rougher runs with fewer k-points, on the structure relaxed from parallel spins. With the full k-points, and relaxed only where that promised a gain, this state lies 4.0 meV per magnetic atom below parallel spins. Relaxing this order promised next to no gain, so its structure is the one to which the parallel start relaxed. The atoms that count as magnetic here are 1/9 of the Ni."]}}